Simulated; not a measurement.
{"formula": "Mg3SeS2", "space_group": "Cc", "property": "large polarons", "method": {"name": "r²SCAN, by Fröhlich's model and Feynman's solution of it, from the band masses, the Born charges and the vibrations at Γ", "program": "dft", "known_error": "In our tests on six simple semiconductors and halides, the electrons' coupling lay within 20% of the value that follows from measurements in five (listed by Devreese, arXiv:cond-mat/0004497) and was half of it in CuCl (whose measured phonon we took from memory), and holes, edges of d or f bands and compounds of Pb, Bi or Po weren't tested."}, "notes": ["Spin–orbit coupling is left out. Where an edge is made of the levels of Se, other than s levels, it can change that carrier's mass severalfold, and the other values change with the mass.", "Masses are in electron masses, at the polar phonons' energy from each band edge, and α is the Fröhlich coupling. The model leaves out short-range forces, which can trap a carrier whatever its α.", "Here k is in the reciprocal vectors of the cell that is given.", "The remaining notes are on the crystal's structure and ground state.", "The gap in r²SCAN is typically 20 to 30% too narrow, by our tests."], "structure": {"cell": {"a": 7.048, "b": 12.214, "c": 7.043, "beta": 109.4}, "sites": [["Mg", "4a", 0, 0.0828, 0], ["Mg", "4a", 0.0153, 0.2435, 0.5009], ["Mg", "4a", 0.0179, 0.4105, 0.013], ["Se", "4a", 0.3858, 0.0851, 0.1286], ["S", "4a", 0.3856, 0.2524, 0.6301], ["S", "4a", 0.3863, 0.4172, 0.1297]], "relaxed_in": "r²SCAN", "starting_structure": "a calculated one from the Alexandria database"}, "values": {"electron_frohlich_coupling": 0.828, "electron_polaron_binding_meV": 41, "electron_polaron_mass_m_e": 0.3, "hole_frohlich_coupling": null, "hole_polaron_binding_meV": null, "hole_polaron_mass_m_e": null, "mean_longitudinal_polar_phonon_meV": 50}, "ground_state": {"method": "r²SCAN", "program": "dft", "energy_above_hull_meV_per_atom": 27, "magnetic_order": "none"}, "notes_on_the_results": {"notes": ["ε∞ is 3.93 and ε₀ is 6.43, and 1/ε∞ − 1/ε₀, as a mean over directions, is 0.0987. The longitudinal polar modes that screen most lie at about 51 meV.", "Electrons, at Γ: the conductivity mass is 0.26, and α uses ⟨√m⟩² = 0.26. Summed over the polar modes, α is 0.83, and with a mean phonon of 50 meV the length √(ħ/2mω) is 17.3 Å. The polaron is bound by 41.5 meV, and its mass is 0.30.", "Holes, at Γ: the conductivity mass is 1.2, and α uses ⟨√m⟩² = 2.1. Summed over the polar modes, α is 2.40, and with a mean phonon of 50 meV the length √(ħ/2mω) is 6.0 Å. The polaron is bound by 123 meV, and its mass is 3.1. With the band's anisotropy, the coupling is taken to add to the polaron's mass as α = 4.00 would in a round band. By direction and band, the masses run from about 0.33 to 8.3 or more, so one mass stands for them only roughly. So heavy a carrier, with so short a length, may really be a small polaron, which this model doesn't describe. None of these numbers for the holes counts as a value, since in r²SCAN another valley at the zone-boundary point k = (0, 1, 0), or a flat stretch of the band, lies within 0.05 eV of their edge, and the model leaves that out."]}, "run_times": {"this_property": ["r²SCAN DFPT Γ-point phonons, permittivity and Born charges with their ground state (12 atoms, 36 k-points, further k-points of its own for the field's response): 1.9 min on 4 vCPUs (AMD EPYC 9R45).", "r²SCAN single point with band energies (12 atoms, 36 k-points, bands at 105 k-points): 16 s on 16 vCPUs (AMD EPYC).", "r²SCAN single point with band energies, 2 runs (12 atoms, 36 k-points, bands at 5 k-points): 15 to 16 s each on 4 vCPUs (AMD EPYC).", "Together these used 14 vCPU-minutes."]}}